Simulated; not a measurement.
{"formula": "Ac2WN4", "space_group": "C2/m", "property": "electric field gradients and quadrupole couplings", "method": {"name": "r²SCAN", "program": "dft", "known_error": "In our tests on 74 crystals, 83 quadrupole couplings of various elements lay typically 10% from the measured ones, and within 25% four times in five, though small ones can be far off."}, "notes": ["The gradients are for atoms at rest. Vzz is the tensor's principal value of largest size. A coupling is the size of eQVzz/h, for the isotope's tabulated quadrupole moment Q (Stone, IAEA, INDC(NDS)-0833, 2021). A site's number counts its element's sites in the structure's order.", "Spin–orbit coupling is left out, which can move the gradients at and beside W. In our tests it moved some heavy elements' by next to nothing, and Bi's in Bi₂Se₃ by over half.", "The remaining notes are on the crystal's structure and ground state.", "The gap in r²SCAN is typically 20 to 30% too narrow, by our tests."], "values": {"sites": {"Ac1": {"Vzz_1e21_V_per_m2": -32.2, "asymmetry": 0.49}, "Ac2": {"Vzz_1e21_V_per_m2": -26.9, "asymmetry": 0.68}, "W": {"Vzz_1e21_V_per_m2": -20.9, "asymmetry": 0.47}, "N1": {"Vzz_1e21_V_per_m2": -2.24, "asymmetry": 0.48, "Vzz_axis": "at 35° to its shortest bond (to W)", "isotope": "14N", "quadrupole_coupling_size_MHz": 1.1, "highest_NQR_line_MHz": 0.962}, "N2": {"Vzz_1e21_V_per_m2": -2.87, "asymmetry": 0.11, "Vzz_axis": "at 24° to its shortest bond (to W)", "isotope": "14N", "quadrupole_coupling_size_MHz": 1.42, "highest_NQR_line_MHz": 1.1}, "N3": {"Vzz_1e21_V_per_m2": 1.96, "asymmetry": 0.45, "Vzz_axis": "at 88° to its shortest bond (to W)", "isotope": "14N", "quadrupole_coupling_size_MHz": 0.968, "highest_NQR_line_MHz": 0.834}}}, "structure": {"cell": {"a": 12.473, "b": 5.89, "c": 7.482, "beta": 117.83}, "sites": [["Ac", "4i", 0.0289, 0, 0.2534], ["Ac", "4i", 0.338, 0, 0.2345], ["W", "4i", 0.3189, 0, 0.7692], ["N", "4i", 0.1473, 0, 0.6353], ["N", "4i", 0.4064, 0, 0.6213], ["N", "8j", 0.1402, 0.2458, 0.067]], "relaxed_in": "r²SCAN", "starting_structure": "a calculated one from the Alexandria database"}, "ground_state": {"method": "r²SCAN", "program": "dft", "energy_above_hull_meV_per_atom": 22, "magnetic_order": "none"}, "notes_on_the_results": {"notes": ["By Löwdin's projections, N1's p orbital along the axis of Vzz holds 1.39 electrons, and the two across it 1.36 each on average; N2's p orbital along the axis of Vzz holds 1.40 electrons, and the two across it 1.36 each on average; N3's p orbital along the axis of Vzz holds 1.33 electrons, and the two across it 1.36 each on average. These counts move charge from anions to cations, so they compare only between sites with like neighbours, and to about 0.03 electron. In our tests an imbalance of under 0.2 electron followed the gradient poorly.", "We haven't compared a gradient at Ac1, Ac2 and W with measurement, so the known error doesn't cover it.", "The remaining notes are on the crystal's structure and ground state.", "The crystal lies 22 meV per atom above another structure of this formula, one built by analogy with a form of Ac₂CrN₄, in space group P2_1/c."]}, "run_times": {"this_property": ["r²SCAN single point with electric field gradients (14 atoms, 180 k-points): 19 s on 16 vCPUs (Intel Xeon).", "r²SCAN single point (14 atoms, 180 k-points): 17 s on 16 vCPUs (Intel Xeon).", "Together these used 9.6 vCPU-minutes."]}}